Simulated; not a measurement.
{"formula": "Cs2Np2ZrSe6", "space_group": "C2/m", "property": "magnetic ground state among collinear orders", "method": {"name": "r²SCAN+rVV10", "program": "dft", "known_error": "On compounds of Ce, Yb and the actinides in our tests, it told rightly whether a magnet has a net moment or is an antiferromagnet in 29 of 41, and gave moments to 30 of 43 that have no magnetic order."}, "notes": ["The moments are spins alone, and a site's is that within a sphere whose radius is about 0.4 of its atom's shortest bond.", "A label such as Se1 counts that element's sites, in the structure's order.", "The values with spin–orbit coupling rest on a further run, with no atom moved and the spins started along c. All the others leave it out. A small change in an actinide's spin doesn't show that the coupling matters little.", "A partly filled 5f shell has several states in r²SCAN, and a calculation can end in one that is up to 0.1 eV per atom above the lowest, with another gap and another ranking of the magnetic orders.", "The moments on neptunium are the spins alone, without the orbital moment, which opposes the spin and is usually as large or larger. The real moments on neptunium, and their order, may be quite different, or they may vanish.", "r²SCAN puts the filled 5f levels of neptunium too high and the empty ones too low, so the real gap may be much wider than r²SCAN's.", "The ground state's two gaps alone don't show whether spin–orbit coupling has inverted the bands.", "With spin–orbit coupling a gap in r²SCAN+rVV10 is usually too narrow, unless the bands are inverted, so it needn't be nearer the real one than the gap without."], "caution": "Some of these results are doubtful; see the notes after them.", "structure": {"cell": {"a": 7.214, "b": 12.397, "c": 8.8, "beta": 106.37}, "sites": [["Cs", "4g", 0, 0.1711, 0], ["Np", "4h", 0, 0.3333, 0.5], ["Zr", "2c", 0, 0, 0.5], ["Se", "4i", 0.2482, 0, 0.3168], ["Se", "8j", 0.2207, 0.1556, 0.6845]], "relaxed_in": "r²SCAN+rVV10", "starting_structure": "a calculated one from the Alexandria database"}, "values": {"magnetic_order": "ferromagnetic", "kind_of_order_is_decided_in_this_method": false, "net_moment_μB_per_formula_unit": 8.0, "magnetisation_T": 0.25, "site_moments_μB": {"Np": 3.67, "Zr": 0.1, "Se1": -0.03, "Se2": -0.03}, "with_spin_orbit": {"sizes_of_spin_moments_μB": {"Np": 3.52}, "net_spin_moment_μB_per_formula_unit": 7.76}, "without_it_on_the_same_k_points": {"sizes_of_spin_moments_μB": {"Np": 3.67}, "net_spin_moment_μB_per_formula_unit": 8.0}, "list_of_orders": [{"order": "spins opposed in none of the Np–Np pairs at 4.13 Å, none at 4.16 Å and all at 8.76 Å", "energy_meV_per_magnetic_atom": 0.0}, {"order": "parallel spins", "energy_meV_per_magnetic_atom": 0}, {"order": "spins opposed in none of the Np–Np pairs at 4.13 Å, half at 4.16 Å and half at 8.76 Å", "energy_meV_per_magnetic_atom": 1.0}, {"order": "spins opposed in none of the Np–Np pairs at 4.13 Å, half at 4.16 Å and all at 8.76 Å", "energy_meV_per_magnetic_atom": 1.4}, {"order": "spins opposed in all of the Np–Np pairs at 4.13 Å, none at 4.16 Å and all at 8.76 Å", "energy_meV_per_magnetic_atom": 2.2}]}, "ground_state": {"method": "r²SCAN+rVV10", "program": "dft", "energy_above_hull_meV_per_atom": null}, "notes_on_the_results": {"notes": ["By their coarse meshes of k-points, the list's energies can be several meV off.", "The magnetic order is undecided, since the lowest states are too close to rank with confidence. One of them has opposed spins and no net moment, and the values are for another.", "This is the lowest state found from 11 collinear starts. The list's distances and energies, per Np, are from rougher runs with fewer k-points, on the structure relaxed from parallel spins. With the full k-points, and relaxed only where that promised a gain, the best other state lies within 0.1 meV per Np of it. In the rougher runs, an opposed order at +2.2 meV per Np has a gap in r²SCAN+rVV10 that is 0.43 eV wider than parallel spins'. The list leaves out further states, from +2.2 up.", "A run with spin–orbit coupling can settle in several states, so it was started both afresh and from the saved density of a run without the coupling. The start from the density gives the values with the coupling, since it ended 22 meV per Np atom below the fresh start, which had a gap of 0.21 eV. These starts can't rule out a still lower state. Each run that read the density was on the DFT code, and its time includes a repeat of the run that saved it."]}}